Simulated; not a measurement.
{"formula": "NbVCl6", "space_group": "P-31m", "property": "band gap", "method": {"name": "HSE06, without phonons or spin–orbit coupling", "program": "dft", "known_error": "In our tests on 44 magnetic insulators of 3d metals, HSE06 missed the measured gap, mostly an edge of absorption, by 0.7 eV on average, and was usually too wide."}, "notes": ["HSE06 can hold up moments and open a false gap in a compound that is really a metal, as many with one d electron or a mixed valence are.", "An atomic sphere holds only a third to three quarters of a 4d or 5d ion's spin.", "The remaining notes are on the crystal's structure and ground state.", "r²SCAN+U+rVV10 can choose the wrong magnetic order, or give one to a crystal that really has none."], "caution": "The crystal's structure or ground state is in some doubt; see the notes after the results.", "structure": {"cell": {"a": 6.197, "c": 5.885}, "sites": [["Nb", "1a", 0, 0, 0], ["V", "1b", 0, 0, 0.5], ["Cl", "6k", 0.315, 0, 0.2435]], "relaxed_in": "r²SCAN+U+rVV10 (U = 1 eV on V)", "starting_structure": "a calculated one, made by putting other elements into a structure from the Materials Project or the Crystallography Open Database and relaxing it with the learned potential PET-OMat"}, "values": {"band_gap_eV": 1.45, "gap_type": "direct", "valence_top_at": "L", "conduction_bottom_at": "L", "least_direct_gap_eV": 1.45, "sizes_of_the_largest_moments_within_atomic_spheres_μB": {"V": 2.32, "Nb": 0.48}}, "ground_state": {"method": "r²SCAN+U+rVV10", "program": "dft", "energy_above_hull_meV_per_atom": 41, "band_gap_eV": 0.41, "magnetic_order": "ferrimagnetic", "kind_of_order_is_decided_in_this_method": false}, "notes_on_the_results": {"notes": ["Both edges belong to the minority spin.", "The valence bands are as high at H, to within 0.01 eV.", "The remaining notes are on the crystal's structure and ground state.", "The magnetic order is undecided, since the lowest states are too close to rank with confidence."]}, "run_times": {"this_property": ["HSE06 single point with band energies (8 atoms, 4×4×4 k-mesh, bands at 1 k-point, spin-polarised): 20 s on 16 vCPUs (AMD EPYC)."]}}